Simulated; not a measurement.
{"formula": "ZrIrAl", "space_group": "Pnma", "property": "optical response and colour of a metal", "method": {"name": "r²SCAN", "program": "dft", "known_error": "In our tests on 21 metals, its reflectance near 633 nm missed the measured one by 4 percentage points in the median, but by 19 to 28 in copper, TiN and AuAl₂, and in an earlier test by 38 in VN."}, "notes": ["The spectrum is that of independent particles, without local fields or spin–orbit coupling. The free electrons' damping isn't calculated, but taken as 0.1 eV. The transitions between bands are smeared by 0.1 eV, and their lifetimes, which would smooth peaks and dips, are left out.", "A reflectance is a flat surface's at normal incidence, and the colour is that of its mirror reflection in daylight. They and ε are means over polarisations. The film is free-standing and has that mean ε, and the sunlight is AM1.5G. The sphere is far smaller than the wavelength, and a value for a range is a mean over photon energy.", "The lowest plasmon is taken as the first energy at which ε₁ rises through zero with an ε₂ under 2, or under 5 if that zero is sharp. The strongest peak of energy loss can lie far higher. Over 8 eV ε₁ often grazes zero, so the plasmon can be many eV wide, and another zero could have counted. Its energy hasn't been tested against measurement."], "values": {"unscreened_plasma_energy_of_free_electrons_eV": 3.55, "least_unscreened_plasma_energy_over_polarisations_eV": 2.88, "polarisation_of_plasmon_and_onset": "along b", "lowest_plasmon_eV": 18.51, "interband_onset_eV": null, "reflectance_percent": {"450 nm": 50, "550 nm": 51, "633 nm": 53, "650 nm": 54}, "permittivity_at_633_nm": {"ε1": 0.77, "ε2": 19}, "interband_ε2": {"0.5 eV": 40, "0.75 eV": 53, "1 eV": 45, "1.25 eV": 31, "1.5 eV": 25, "2 eV": 18, "3 eV": 19, "5 eV": 10}, "colour_CIELAB": {"L*": 76, "a*": 1, "b*": 0, "C*": 1}, "sunlight_absorbed_by_an_opaque_piece_percent": 43, "daylight_through_a_10_nm_film_percent": 24, "width_of_hyperbolic_range_eV": 0.0, "absorption_of_a_small_sphere_in_water_um2_per_um3": {"400 to 700 nm": 13, "700 to 1350 nm": 4.8}, "mean_interband_ε2_from_800_to_2500_nm": 40}, "structure": {"cell": {"a": 6.434, "b": 4.274, "c": 7.565}, "sites": [["Zr", "4c", 0.0244, 0.25, 0.1796], ["Ir", "4c", 0.2503, 0.25, 0.8876], ["Al", "4c", 0.1416, 0.25, 0.5622]], "relaxed_in": "r²SCAN", "starting_structure": "a calculated one from the Alexandria database"}, "ground_state": {"method": "r²SCAN", "program": "dft", "energy_above_hull_meV_per_atom": 0, "magnetic_order": "none"}, "notes_on_the_results": {"notes": ["The free electrons' plasma energy is 3.55 eV (3.8 along a, 3.9 along b and 2.9 along c). The plasmon is given for light polarised along b, where the crystal conducts best. That polarisation's ε₁ first rises through zero at 0.55 eV, but with an ε₂ of 62 that is too damped to count as a plasmon. The lowest zero that is sharp, or has little loss, is the plasmon at 18.51 eV.", "Up to 8 eV, the mean ε₂ of the transitions between bands has a local peak of 54 at 0.8 eV. For light polarised along b, the ε₂ of the transitions between bands is already over 1 at 0.3 eV, the lowest energy that is looked at, so no onset is given. A clear window, in which it stays under 1 just above the plasmon, is looked for only where the plasmon lies under 5 eV.", "At 633 nm, by axis, ε is −6.0 + 22i along a, 0.03 + 14i along b and 8.3 + 21i along c. Depending on the polarisation, it reflects 61% along a, 48% along b and 50% along c, a contrast of 13 points.", "The absorption of a small sphere of it in water has no strong, clear peak between 0.5 and 5 eV, but rises to 52 μm² per μm³ by 5 eV. The sphere's plasmon needs ε₁ near −3.5 and a small ε₂.", "From 0.65 eV to 2.65 eV, ε₁ is negative for one polarisation and positive for another, and that is the widest of several such stretches. But to count as hyperbolic it has to be larger in size than ε₂ in both, and no such range is 0.05 eV wide. Within that stretch it comes nearest at 0.86 eV, where ε is 14 + 65i along a, −21 + 54i along b and 17 + 43i along c."]}, "run_times": {"this_property": ["r²SCAN single point with independent-particle optics (12 atoms, 280 k-points, 140-point k-mesh for the optics, 168 bands, k·p interpolation between the k-points): 1.7 min on 4 vCPUs (AMD EPYC)."]}}